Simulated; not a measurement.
{"material": "amorphous Mg₀.₉B₀.₁O₀.₇₆N₀.₁₉ on Ge", "family": "amorphous insulators on silicon, germanium and other cubic channels", "design": {"channel": "Ge", "host": "Mg", "guest": "B", "share": 0.1, "nitrogen": 0.2}, "what": "band alignment of amorphous Mg₀.₉B₀.₁O₀.₇₆N₀.₁₉ and Ge(001), as the mean of 10 stacks", "method": "A stack is periodic, with two abrupt interfaces on Ge(001), and has no native oxide, interlayer, hydrogen or fixed charge. The insulator has just enough extra anions to take the electrons of the faces' cut bonds. The insulator was melted and quenched between the faces by the learned potential PET-MAD, with every mass set to 25 u, under restraints that keep the channel whole, its back bonds free of anions, the anions apart and the film unpolarised. Then r²SCAN relaxed it for up to about eight steps at one k-point, with the channel's inner planes held, and lined up the two sides by the potentials at their atoms. The insulator's edges are medians over 6 cells of the glass alone, which PET-MAD quenched and r²SCAN relaxed. They are from PBE0 with 1/ε∞ of exact exchange, in one snapshot of PET-MAD's zero-point and 300 K vibrations. The channel's edges are HSE06's at r²SCAN's lattice, with the valence edge raised as spin–orbit coupling raises r²SCAN's. The code is our DFT code, but for the channel's lattice and spin–orbit shift and the glass's ε∞, which are VASP's. The optical permittivity is from r²SCAN in VASP.", "check_against_measurements": {"summary": "This method failed its check, against internal photoemission from one group on 12 channels and photoemission from seven groups on silicon. Between channels, a change in the insulator's conduction edge over the channel's valence edge was 0.68 eV off (root mean square), where 0.5 was allowed and predicting no change gives 0.70. A change of insulator was 0.69 eV off for electrons, against 0.64, and 0.87 for holes, against 0.92. Without silica, both were about twice as far off as predicting no change. Against internal photoemission, the conduction edges of insulators other than silica lay 0.5 eV too low on silicon, on average, and 0.5 eV too high on germanium. Barriers for holes were 0.7 eV too high on average, and Al₂O₃'s and HfO₂'s on silicon 0.9 to 2.3 eV too high. Nine of the alloy channels weren't compared, SiGe among them. The channel's gap, which the barrier for electrons subtracts, is unchecked, as are the density, the permittivity and the bonds.", "properties": {}}, "caveats": ["The potential feels no long-range field, and it sets where the ions near the interface end up, and so the interface's dipole. Melting eight pairs again in r²SCAN moved their mean barriers by up to 0.7 eV, and the standard errors leave that out.", "A stack has a gap if r²SCAN gives it over 0.3 eV at its one k-point. The others are averaged in, and the mean is unsound if they are the majority.", "By our own rule, a cell is partly crystallised if its cations' strongest Bragg peak is over half a perfect crystal's. Glassy ones have 0.15 to 0.4 of it, and some lie between.", "The hybrid's gaps of these glasses can miss those of real films by about 2 eV either way. Silica's is 9.9 eV against a measured 8.9 (Afanas'ev and Stesmans, 2000)."], "percent_of_stacks_with_a_gap": 40.0, "channel_gap_ev": 0.618, "values": {"electron_barrier_ev": null, "hole_barrier_ev": null, "insulator_gap_ev": 4.26, "density_g_cm3": 2.68, "optical_permittivity": 3.116}, "standard_errors_of_sampling": {"electron_barrier_ev": 0.113, "hole_barrier_ev": 0.153, "insulator_gap_ev": 0.137, "density_g_cm3": 0.018, "optical_permittivity": 0.029}, "standard_deviation_between_stacks_ev": 0.313, "with_the_glass_edges_from": {"r2scan": {"electron_barrier_ev": null, "hole_barrier_ev": null}, "hse06": {"electron_barrier_ev": null, "hole_barrier_ev": null}, "dielectric_dependent_pbe0_at_rest": {"electron_barrier_ev": null, "hole_barrier_ev": null}}, "partly_crystallised_but_counted_with_the_rest": {"stacks": "0 of 10", "cells_of_the_glass": "0 of 6"}, "definitions": "The barrier for holes is the channel's valence edge less the insulator's, and that for electrons is the insulator's conduction edge less the channel's. By our own rule, the glass's valence edge passes over one filled level for every 20 anions, which in oxides usually puts it 0.2 to 0.7 eV under the highest, and with nitrogen can put it further. Its conduction edge passes over up to as many empty levels that are spread over fewer than ten atoms.", "notes_on_the_results": {"why_null": "Most of this design's stacks have no gap, so charge can cross their interfaces and pin the line-up. The mean barriers are left null, as are those of each stack with no gap."}, "run_times": ["r²SCAN and HSE06 on the channel's crystal in our DFT code (8 atoms): 44 s on 16 vCPUs (Intel Xeon).", "melt, quench and vibrations of the glass with PET-MAD, 6 runs (135 atoms): 2,347 to 3,292 s each on 4 vCPUs (AMD EPYC, Intel Xeon).", "r²SCAN relaxation of the glass in our DFT code, 6 runs (135 atoms): 125 to 458 s each on 16 vCPUs (AMD EPYC, Intel Xeon).", "levels of the glass in our DFT code, once with HSE06 and twice with dielectric-dependent PBE0, 6 runs (135 atoms): 341 to 858 s each on 16 vCPUs (AMD EPYC, Intel Xeon).", "melt and quench of the insulator on the channel with PET-MAD, 10 runs (271 atoms): 1,318 to 2,472 s each on 16 vCPUs (AMD EPYC).", "r²SCAN relaxation of the stack in our DFT code, 10 runs (271 atoms): 247 to 940 s each on 16 vCPUs (AMD EPYC, Intel Xeon)."]}